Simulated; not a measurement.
{"formula": "Ca2P2O7", "space_group": "P2_1/c", "property": "relaxed structure and formation energy", "method": {"name": "r²SCAN", "program": "dft", "known_error": "On oxides and halides in our tests, it missed measured formation enthalpies by 0.07 eV per atom and volumes by 1% on average. Its competing phases and elements may have used one too. Put on one zero, their energies agreed within 0.13 meV per atom in nine of ten, but about one magnetic run in fifty ended in another state."}, "notes": ["A learned potential took the relaxation's first steps, and DFT finished it. No distortion of lower symmetry was looked for, except any that an order of spins or orbitals brings, so the crystal may be unstable against one.", "The hull is built from a list of measured and predicted phases of these elements, in the same method. Most of those were relaxed by a learned potential and then loosely by DFT, which in a few left the potential's cell as it was.", "A label such as Ca1 counts that element's sites, in the structure's order.", "The formation energy is relative to fcc Ca, black P (measured enthalpies usually start from red P or else from white P, which lies higher) and O₂ molecules.", "A real form can lie above another if it is made at high pressure or temperature. DFT can also misrank two forms, as r²SCAN puts rutile above anatase, and hcp Co above bcc.", "The gap in r²SCAN is typically 20 to 30% too narrow, by our tests."], "caution": "Some of these results are doubtful; see the notes after them.", "structure": {"cell": {"a": 5.332, "b": 8.487, "c": 13.751, "beta": 112.95}, "sites": [["Ca", "4e", 0.0204, 0.1859, 0.2643], ["Ca", "4e", 0.3514, 0.1123, 0.5904], ["P", "4e", 0.2996, 0.7353, 0.027], ["P", "4e", 0.4062, 0.5119, 0.6807], ["O", "4e", 0.0746, 0.6579, 0.0522], ["O", "4e", 0.2471, 0.7411, 0.911], ["O", "4e", 0.2503, 0.5994, 0.7358], ["O", "4e", 0.2874, 0.0313, 0.7571], ["O", "4e", 0.3104, 0.1567, 0.163], ["O", "4e", 0.3336, 0.5855, 0.5653], ["O", "4e", 0.432, 0.1456, 0.4153]], "relaxed_in": "r²SCAN", "before_relaxation": {"source": "a calculated one from the Materials Project", "space_group": "P2_1/c", "cell": {"a": 5.324, "b": 8.495, "c": 13.71, "beta": 112.7}, "sites": [["Ca", "4e", 0.0227, 0.187, 0.2654], ["Ca", "4e", 0.3529, 0.1126, 0.59], ["P", "4e", 0.2954, 0.7354, 0.0272], ["P", "4e", 0.4082, 0.512, 0.6809], ["O", "4e", 0.0718, 0.6591, 0.054], ["O", "4e", 0.2403, 0.7404, 0.911], ["O", "4e", 0.2517, 0.5978, 0.7366], ["O", "4e", 0.2863, 0.0328, 0.758], ["O", "4e", 0.3153, 0.1565, 0.1632], ["O", "4e", 0.3322, 0.5862, 0.5656], ["O", "4e", 0.4366, 0.1458, 0.4161]]}}, "values": {"formation_energy_eV_per_atom": -2.997, "energy_above_hull_meV_per_atom": 6, "cohesive_energy_eV_per_atom": 5.8, "band_gap_eV": 6.32, "gap_is_direct": true, "least_direct_gap_eV": 6.32, "density_g_per_cm3": 2.95, "volume_Å3_per_atom": 13.02, "magnetic_order": "none", "dimensions_of_bonding": 3, "is_polar": false, "nearest_neighbours_Å": {"P–O": 1.51, "Ca–O": 2.25}, "neighbours": {"Ca1": "8 O (5 at 2.32 to 2.46 and 3 at 2.77 to 2.81 Å)", "Ca2": "8 O at 2.25 to 2.67 Å", "P1 and P2": "4 O at 1.51 to 1.61 Å", "O1, O4 and O7": "1 P at 1.52 to 1.54 Å and 3 Ca at 2.38 to 2.81 Å", "O2 and O5": "1 P at 1.51 Å and 2 Ca at 2.25 to 2.46 Å", "O3": "1 P at 1.52 Å and 3 Ca (1 at 2.32, 1 at 2.51 and 1 at 2.81 Å)", "O6": "2 P at 1.60 and 1.61 Å (130° apart)"}, "shortest_distances_of_other_pairs_Å": {"Ca–Ca": 3.84}, "lowest_mixture_of_other_formulas": [{"formula": "Ca4P6O19", "space_group": "P-1", "share_of_atoms": 0.527, "formation_energy_eV_per_atom": -2.828, "structure_is_from": "the Materials Project"}, {"formula": "Ca3(PO4)2", "space_group": "R3", "share_of_atoms": 0.473, "formation_energy_eV_per_atom": -3.138, "structure_is_from": "the Materials Project"}], "energy_above_that_mixture_meV_per_atom": -23}, "measured": ["Measured: density 2.947 g/cm³ (α, 295.65 K).", "Measured: formation enthalpy -3336.7 kJ/mol (α, 298 K).", "Measured: formation enthalpy -3336.7 kJ/mol, or -3.1439 eV/atom (α, 298 K).", "Measured on Ca2P2O7 (phase not stated): optical gap 8.3 eV.", "Measured on Ca2P2O7 (P41): volume 12.27 Å³/atom (diffraction)."], "notes_on_the_results": {"notes": ["In a separate calculation of its elastic constants at 0 K, a strain lowered the structure's energy, so it came out mechanically unstable. These values are for it undistorted.", "The crystal lies 6 meV per atom above another structure of this formula, in space group P4_1. That structure has a formation energy of −3.003 eV per atom and 12.2 Å³ per atom, and is listed with 88 atoms in its primitive cell. On its own mesh of k-points, that structure's gap is 6.3 eV in r²SCAN. The Materials Project or the COD lists a sample in that space group.", "The relaxed crystal is itself among the listed phases, one from the Materials Project, and the Materials Project or the COD lists a sample in its space group.", "No moments survive from a start with parallel spins.", "The band gap is direct, at Γ. The valence bands are as high at a point near k = (0.13, 0.04, −0.36), to within 0.01 eV. Here k is in the reciprocal axes of the conventional cell."]}, "run_times": {"relaxation_and_ground_state": ["The learned potential PET-MAD, first guess at the structure, which DFT may not use (44 atoms): 16 s on 4 vCPUs (AMD EPYC).", "r²SCAN single point, 2 runs (44 atoms): 16 s (24 k-points, spin-polarised) and 19 s (72 k-points) on 16 vCPUs (AMD EPYC).", "r²SCAN relaxation (44 atoms, 24 k-points, 8 steps): 22 s on 16 vCPUs (AMD EPYC).", "r²SCAN single point with band energies, 2 runs (44 atoms, 24 k-points): 19 s (bands at 22 k-points) and 27 s (bands at 54 k-points) on 16 vCPUs (AMD EPYC).", "Together these used 29 vCPU-minutes."]}}